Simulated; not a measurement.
{"formula": "Er3CuSnS7", "space_group": "P6_3", "property": "point defect", "of": {"defect": "Er vacancy"}, "method": {"name": "HSE06 supercell at one k-point, with the atoms held where r²SCAN left them after a search in PBEsol, and corrected for its size", "program": "VASP 6.6.1, with our DFT code for the band gap and the permittivities, and pydefect 0.10.1 for the correction", "known_error": "This sort of defect wasn't checked systematically, but donors' levels deeper than 0.1 eV were 0.3 eV from measured ones on average, and anion vacancies' 0.5 eV; it binds localised holes less deeply than our study in r²SCAN, by up to 2 eV in the widest gaps."}, "notes": ["Charges from +1 to −3 were calculated, in a supercell of 48 atoms whose images lie 9.6 Å apart. There, at one mean-value k-point, away from Γ, VASP relaxed 44 defect structures with PBEsol, and then, with r²SCAN, the best at each charge that the defect held. A relaxation stops, often at its first step in the second functional, once it is predicted to gain under 4 meV more in the first or 8 meV in the second, and that gain is counted. One that runs out of steps may have up to 50 meV left. The size correction (after Kumagai and Oba) uses a static permittivity of 14.8 to 16.1 by axis.", "At a charge of −1 or above, the vacancy's holes can bond the anions around it in many ways. So further starting structures brought those anions together, or moved one towards the empty site. The most promising new structures, if any, were also relaxed in r²SCAN, and count where it finds them clearly lower. A still lower one isn't ruled out.", "Only the nearest neighbours are listed, so longer bonds may be left out.", "The remaining notes are on the crystal's structure and ground state.", "Er is calculated as trivalent, with its 4f electrons held in the core, so their moment and levels are left out. Its PAW file is pslibrary's, regenerated with an added f projector that was set by agreement with VASP.", "r²SCAN puts Cu's and Ag's filled d levels too high, so such a compound's gap is typically 0.6 to 1.1 eV too narrow, and can close.", "The ground state's values with spin–orbit coupling are our DFT code's without it, plus the changes that VASP finds in r²SCAN, since our DFT code can't add it with our PAW files that hold 4f electrons in the core."], "caution": "Some of these results are doubtful; see the notes after them.", "structure": {"cell": {"a": 9.634, "c": 6.234}, "sites": [["Er", "6c", 0.1553, 0.3604, 0], ["Cu", "2a", 0, 0, 0.1217], ["Sn", "2b", "1/3", "2/3", 0.4358], ["S", "2b", "1/3", "2/3", 0.8182], ["S", "6c", 0.0817, 0.5592, 0.2521], ["S", "6c", 0.1191, 0.2628, 0.5859]], "relaxed_in": "r²SCAN", "starting_structure": "a calculated one from the Materials Project"}, "values": {"host_band_gap_eV": 2.48, "stable_charges": [1, -2, -3], "further_charges_may_be_stable": true, "transition_levels": [{"charges": "+1/-2", "above_valence_band_eV": 0.78, "below_conduction_band_eV": 1.7}, {"charges": "-2/-3", "above_valence_band_eV": 1.21, "below_conduction_band_eV": 1.27}]}, "ground_state": {"method": "r²SCAN", "program": "our DFT code", "energy_above_hull_meV_per_atom": 31, "magnetic_order_without_4f_moments": "none"}, "notes_on_the_results": {"notes": ["VASP then ran HSE06 on six of the defect's structures and on the perfect cell, with the atoms held. Those are the states that were stable in r²SCAN or might become so, and the hybrid hasn't tested any other charge. The valence-band top is the perfect cell's highest level, moved by r²SCAN's step from its k-point to the true top, and the gap of 2.5 eV is HSE06's by our DFT code. These values leave out spin–orbit coupling, which narrows the ground state's gap by 0.02 eV. The 4f electrons of Er are held in the core, so any band edge, level or trapping that they would bring is left out.", "As the Fermi level rises through the gap, the defect's charge goes from +1 to −2, then −3. (+1/−2) lies 0.78 eV above the valence-band top and 1.70 eV below the conduction-band bottom. It takes more than one electron at once (negative U), and there the charge 0 lies 0.39 eV higher and −1 lies 0.62 eV higher. (−2/−3) lies 1.21 eV above the valence-band top and 1.27 eV below the conduction-band bottom.", "Counting from the valence-band top, the study from r²SCAN's energies, in the same gap, has (+1/−2) unsettled at 0.63 eV; (−2/−3) at 1.33 eV. That study's energy at a charge of −2 isn't plain r²SCAN's, whose self-interaction tends to spread a carrier. The trapped hole's energy is taken from its orbital, as calculated in the same structure without that carrier.", "At a charge of −3, its 7 nearest S (at first 2.70 to 3.16 Å away) move by up to 0.4 Å outwards and 0.1 Å inwards, and its nearest Cu (at first 3.11 Å away) moves about 0.1 Å inwards. At a charge of −2, with one unpaired electron and 55% of the atoms' spin on one Cu, its 7 nearest S (at first 2.70 to 3.16 Å away) move by up to 0.4 Å outwards and 0.1 Å inwards, and its nearest Cu (at first 3.11 Å away) moves about 0.25 Å inwards. At a charge of +1, one S atom nearby moves 1.8 Å, and then has 2 S at 2.07 to 2.10 Å.", "With self-interaction taken out, the study in r²SCAN traps a hole 1.33 eV from the valence-band top, at a charge of −2. Methods can differ by half an eV or more on such a carrier, even on one structure.", "The study in r²SCAN has these doubts, which the hybrid hasn't tested. With the Fermi level at the valence-band top, Sn on Er's site and a distant vacancy of Sn together cost 0.9 eV less, so there this vacancy may turn into such a pair.", "HSE06 often makes so wide a gap too narrow, by a few tenths of an eV or, in the widest, by over 2 eV, so levels may lie further from one edge or both than is given, and one just inside the true gap may be missed."]}, "run_times": {"this_property": ["Our DFT code, r²SCAN single point (24 atoms, 36 k-points): 29 s on 4 vCPUs (Intel Xeon).", "Our DFT code, HSE06 single point with band energies (24 atoms, 36 k-points, bands at 2 k-points): 4.6 min on 16 vCPUs (AMD EPYC).", "Our DFT code, r²SCAN single point with band energies (24 atoms, 45 k-points, bands at 4 k-points): 57 s on 4 vCPUs (Intel Xeon).", "Our DFT code, r²SCAN DFPT Γ-point phonons, permittivity and Born charges with their ground state (24 atoms, 45 k-points, 288-point k-mesh for the field's response in a reduced basis): 19 min on 16 vCPUs (AMD EPYC).", "pydefect, finite-size charge corrections, 62 runs: 2 to 4 s each on 4 vCPUs (AMD EPYC), summing to 2.5 min.", "Its runs, timed or not, include those on the perfect crystal, and the semilocal search for the defect's structures."]}}